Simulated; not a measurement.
{"formula": "Ag6TiF12", "space_group": "R-3", "property": "relaxed structure and formation energy", "method": {"name": "r²SCAN", "program": "dft", "known_error": "On oxides and halides in our tests, it missed measured formation enthalpies by 0.07 eV per atom and volumes by 1% on average. Its competing phases and elements may have used any of our builds. Put on one zero, their energies agreed within 0.13 meV per atom in nine of ten, but about one magnetic run in fifty ended in another state."}, "notes": ["A learned potential took the relaxation's first steps, and DFT finished it. No distortion of lower symmetry was looked for, except any that an order of spins or orbitals brings, so the crystal may be unstable against one.", "The hull is built from a list of measured and predicted phases of these elements, in the same method. Most of those were relaxed by a learned potential and then loosely by DFT, which in a few left the potential's cell as it was.", "In our tests the cohesive energies of 22 transition metals missed by 0.4 eV per atom on average, and a compound carries its elements' errors in proportion.", "The states at the Fermi level are averaged over about 0.1 eV.", "A label such as F1 counts that element's sites, in the structure's order.", "The formation energy is relative to fcc Ag, ω-Ti (lower in r²SCAN than its usual form) and F₂ molecules.", "Our list of phases has no other structure of this formula, so none was compared.", "Without a U, r²SCAN can turn an insulating oxide or halide with moments into a metal.", "r²SCAN can give a metal moments that are too large, or that the real one lacks, and can choose the wrong order."], "structure": {"cell": {"a": 10.072, "c": 9.614}, "sites": [["Ag", "18f", 0.0414, 0.2464, 0.65], ["Ti", "3a", 0, 0, 0], ["F", "18f", 0.021, 0.234, 0.3993], ["F", "18f", 0.0558, 0.1742, 0.8899]], "relaxed_in": "r²SCAN", "before_relaxation": {"source": "a calculated one from the Alexandria database", "space_group": "R-3", "cell": {"a": 10.345, "c": 9.717}, "sites": [["Ag", "18f", 0.0402, 0.2459, 0.6503], ["Ti", "3a", 0, 0, 0], ["F", "18f", 0.0171, 0.2333, 0.3997], ["F", "18f", 0.0484, 0.1694, 0.8891]]}}, "values": {"formation_energy_eV_per_atom": -1.892, "energy_above_hull_meV_per_atom": 7, "cohesive_energy_eV_per_atom": 3.6, "band_gap_eV": 0.0, "states_at_fermi_level_per_eV_per_atom": 0.44, "unenhanced_sommerfeld_coefficient_mJ_per_K2_per_mol_of_atoms": 1.03, "density_g_per_cm3": 5.44, "volume_Å3_per_atom": 14.82, "magnetic_order": "ferromagnetic", "kind_of_order_is_decided_in_this_method": true, "net_moment_μB_per_formula_unit": 2.0, "dimensions_of_bonding": 3, "is_polar": false, "nearest_neighbours_Å": {"Ti–F": 1.88, "Ag–F": 2.18}, "neighbours": {"Ag": "7 F at 2.18 to 2.80 Å", "Ti": "6 F at 1.88 Å [TiF₆ octahedron]", "F1": "4 Ag at 2.18 to 2.48 Å", "F2": "1 Ti at 1.88 Å and 3 Ag (1 at 2.44, 1 at 2.72 and 1 at 2.80 Å)"}, "shortest_distances_of_other_pairs_Å": {"Ag–Ag": 3.68, "Ag–Ti": 3.76}, "lowest_mixture_of_other_formulas": [{"formula": "Ag2TiF6", "space_group": "P-31m", "share_of_atoms": 0.474, "formation_energy_eV_per_atom": -2.602, "structure_is_by_analogy": true}, {"formula": "Ag3F4", "space_group": "I-42d", "share_of_atoms": 0.368, "formation_energy_eV_per_atom": -1.241, "structure_is_by_analogy": true}, {"formula": "AgF2", "space_group": "Pbca", "share_of_atoms": 0.158, "formation_energy_eV_per_atom": -1.328, "structure_is_from": "the Materials Project"}], "energy_above_that_mixture_meV_per_atom": 7}, "notes_on_the_results": {"notes": ["Through its 7 F, Ag shares edges with 8 Ag and 1 Ti, and corners with 2 Ag and 1 Ti. Through its 6 F, Ti shares edges with 6 Ag, and corners with 6 Ag.", "The relaxed crystal is itself among the listed phases, one from Alexandria.", "Its Fermi level lies about 0.3 eV below a gap of about 1.8 eV, with 2 holes between them for every 19 atoms."]}, "run_times": {"relaxation_and_ground_state": ["The learned potential PET-MAD, first guess at the structure, which DFT may not use (19 atoms): 18 s on 4 vCPUs (AMD EPYC).", "r²SCAN single point, 2 runs (19 atoms): 11 s (5×5×5 k-mesh, light settings) and 25 s (54 k-points, spin-polarised) on 4 vCPUs (AMD EPYC).", "r²SCAN single point, 14 runs (spin-polarised): from 8 s (19 atoms, 128 k-points, light settings) to 37 s (38 atoms, 162 k-points) on 16 vCPUs (AMD EPYC), summing to 4.5 min.", "r²SCAN relaxation (19 atoms, 160 k-points, spin-polarised, 6 steps): 20 s on 16 vCPUs (AMD EPYC).", "r²SCAN single point with band energies, 2 runs (19 atoms, 324 k-points, spin-polarised): 21 s (bands at 3 k-points) and 36 s (bands at 156 k-points) on 16 vCPUs (AMD EPYC).", "Together these used 97 vCPU-minutes."]}}